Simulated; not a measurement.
{"series": "Ions by the loss of Cl from RuH₃₋ₙClₙ, in the gas", "what_changes": "the number of H ligands that Cl replaces, n", "about": "These values are gathered from the members' own records, and the series may have further members that aren't given here. A pair of members is compared in the methods that have both. The methods disagree on it if two put it in opposite orders, each by more than any stated margin, and it's otherwise too close to tell if one is within that margin. Signs are counted likewise. A percentage is null where the mean size is within the margin. Agreement between methods doesn't show that they're right.", "quantities": [{"quantity": "the threshold at 0 K of dissociative attachment, with the electron on what is lost, in eV", "methods_and_checks": ["A threshold is the least energy that an electron has to bring for the parts at rest, with no barrier or resonance calculated, and a negative one means that the step gives out energy. Single points in PySCF, in a triple-zeta basis with diffuse functions (quadruple zeta for CCSD(T)), on ωB97X-D3(BJ) structures, with a shared spin–orbit shift and, unless the value is vertical, zero-point energy. A member may never have been made. Each ion has the lowest form that any start reached. Other isomers weren't searched for, and may lie lower. Thresholds of attachment aren't checked against measurements."], "members": [{"member": "e⁻ + RuH2Cl → RuH2 + Cl⁻", "note": "One start of RuH2Cl rearranged or fell apart, and ended 0.3 eV lower in the search's def2-SVP. The values are for the intact form.", "ωB97M-V": -0.19, "PBE0-D3(BJ)": -0.14, "r²SCAN-D4": -0.01, "B2GP-PLYP-D3(BJ)": -0.1, "CCSD(T)": -0.12}, {"member": "e⁻ + RuHCl2 → RuHCl + Cl⁻", "note": "The methods disagree on the spin of RuHCl: the triplet is lower in ωB97M-V, by up to 0.05 eV. The relaxed RuHCl is taken as the quintet in every method.", "ωB97M-V": 0.22, "PBE0-D3(BJ)": 0.36, "r²SCAN-D4": 0.53, "B2GP-PLYP-D3(BJ)": 0.33, "CCSD(T)": 0.29}, {"member": "e⁻ + RuCl3 → RuCl2 + Cl⁻", "ωB97M-V": -1.29, "PBE0-D3(BJ)": -1.08, "r²SCAN-D4": -0.78, "B2GP-PLYP-D3(BJ)": -1.09, "CCSD(T)": -1.19}], "agreement": {"margin": 0.05, "all methods": {"on_each_member's_sign": {"agree": 2, "disagree": 0, "too_close_to_tell": 1}, "on_each_pair's_order": {"agree": 3, "disagree": 0}}, "PBE0-D3(BJ) against ωB97M-V": {"on_each_member's_sign": {"agree": 3, "disagree": 0}, "on_each_pair's_order": {"agree": 3, "disagree": 0}, "mean_difference": 0.133, "mean_absolute_difference_as_percent_of_the_mean_size": 23.5, "mean_absolute_difference_in_changes_between_members_as_percent_of_their_mean_size": 10.6}, "r²SCAN-D4 against ωB97M-V": {"on_each_member's_sign": {"agree": 2, "disagree": 0, "too_close_to_tell": 1}, "on_each_pair's_order": {"agree": 3, "disagree": 0}, "mean_difference": 0.333, "mean_absolute_difference_as_percent_of_the_mean_size": 58.8, "mean_absolute_difference_in_changes_between_members_as_percent_of_their_mean_size": 21.9}, "B2GP-PLYP-D3(BJ) against ωB97M-V": {"on_each_member's_sign": {"agree": 3, "disagree": 0}, "on_each_pair's_order": {"agree": 3, "disagree": 0}, "mean_difference": 0.133, "mean_absolute_difference_as_percent_of_the_mean_size": 23.5, "mean_absolute_difference_in_changes_between_members_as_percent_of_their_mean_size": 7.3}, "CCSD(T) against ωB97M-V": {"on_each_member's_sign": {"agree": 3, "disagree": 0}, "on_each_pair's_order": {"agree": 3, "disagree": 0}, "mean_difference": 0.08, "mean_absolute_difference_as_percent_of_the_mean_size": 14.1, "mean_absolute_difference_in_changes_between_members_as_percent_of_their_mean_size": 2.0}}}, {"quantity": "the threshold at 0 K of dissociative ionisation, in eV", "methods_and_checks": ["A threshold is the least energy that an electron has to bring for the parts at rest, with no barrier or resonance calculated, and a negative one means that the step gives out energy. Single points in PySCF, in a triple-zeta basis with diffuse functions (quadruple zeta for CCSD(T)), on ωB97X-D3(BJ) structures, with a shared spin–orbit shift and, unless the value is vertical, zero-point energy. A member may never have been made. Each ion has the lowest form that any start reached. Other isomers weren't searched for, and may lie lower. The check that follows covers only the members that are marked as within it. On 16 measured thresholds of dissociative ionisation (of halomethanes, three hydrides and three carbonyls), ωB97M-V is off by a mean of 0.25 eV (2.1%), which passes the limit of 3% that was set beforehand, as do its trends."], "members": [{"member": "e⁻ + RuH2Cl → RuH2⁺ (rearranged) + Cl + 2 e⁻", "note": "RuH2⁺ has 1 new H–H contact at a bonding distance (0.82 Å). So this value isn't comparable with an intact ion's. One start of RuH2Cl rearranged or fell apart, and ended 0.3 eV lower in the search's def2-SVP. The values are for the intact form.", "ωB97M-V": 10.72, "PBE0-D3(BJ)": 10.83, "r²SCAN-D4": 11.25, "B2GP-PLYP-D3(BJ)": 10.75, "CCSD(T)": 10.82}, {"member": "e⁻ + RuHCl2 → RuHCl⁺ + Cl + 2 e⁻", "ωB97M-V": 12.29, "PBE0-D3(BJ)": 12.32, "r²SCAN-D4": 12.45, "B2GP-PLYP-D3(BJ)": 12.28, "CCSD(T)": 12.31}, {"member": "e⁻ + RuCl3 → RuCl2⁺ + Cl + 2 e⁻", "ωB97M-V": 12.07, "PBE0-D3(BJ)": 12.09, "r²SCAN-D4": 12.22, "B2GP-PLYP-D3(BJ)": 12.06, "CCSD(T)": 12.11}], "agreement": {"margin": 0.05, "all methods": {"on_each_member's_sign": {"agree": 3, "disagree": 0}, "on_each_pair's_order": {"agree": 3, "disagree": 0}}, "PBE0-D3(BJ) against ωB97M-V": {"on_each_member's_sign": {"agree": 3, "disagree": 0}, "on_each_pair's_order": {"agree": 3, "disagree": 0}, "mean_difference": 0.0533, "mean_absolute_difference_as_percent_of_the_mean_size": 0.5, "mean_absolute_difference_in_changes_between_members_as_percent_of_their_mean_size": 5.7}, "r²SCAN-D4 against ωB97M-V": {"on_each_member's_sign": {"agree": 3, "disagree": 0}, "on_each_pair's_order": {"agree": 3, "disagree": 0}, "mean_difference": 0.28, "mean_absolute_difference_as_percent_of_the_mean_size": 2.4, "mean_absolute_difference_in_changes_between_members_as_percent_of_their_mean_size": 24.2}, "B2GP-PLYP-D3(BJ) against ωB97M-V": {"on_each_member's_sign": {"agree": 3, "disagree": 0}, "on_each_pair's_order": {"agree": 3, "disagree": 0}, "mean_difference": 0.00333, "mean_absolute_difference_as_percent_of_the_mean_size": 0.1, "mean_absolute_difference_in_changes_between_members_as_percent_of_their_mean_size": 2.5}, "CCSD(T) against ωB97M-V": {"on_each_member's_sign": {"agree": 3, "disagree": 0}, "on_each_pair's_order": {"agree": 3, "disagree": 0}, "mean_difference": 0.0533, "mean_absolute_difference_as_percent_of_the_mean_size": 0.5, "mean_absolute_difference_in_changes_between_members_as_percent_of_their_mean_size": 5.1}}}, {"quantity": "the threshold at 0 K of dissociative attachment, with the electron on what remains, in eV", "methods_and_checks": ["A threshold is the least energy that an electron has to bring for the parts at rest, with no barrier or resonance calculated, and a negative one means that the step gives out energy. Single points in PySCF, in a triple-zeta basis with diffuse functions (quadruple zeta for CCSD(T)), on ωB97X-D3(BJ) structures, with a shared spin–orbit shift and, unless the value is vertical, zero-point energy. A member may never have been made. Each ion has the lowest form that any start reached. Other isomers weren't searched for, and may lie lower. Thresholds of attachment aren't checked against measurements."], "members": [{"member": "e⁻ + RuH2Cl → RuH2⁻ + Cl", "note": "One start of RuH2Cl rearranged or fell apart, and ended 0.3 eV lower in the search's def2-SVP. The values are for the intact form.", "ωB97M-V": 2.34, "PBE0-D3(BJ)": 2.51, "r²SCAN-D4": 2.71, "B2GP-PLYP-D3(BJ)": 2.43, "CCSD(T)": 2.33}, {"member": "e⁻ + RuHCl2 → RuHCl⁻ + Cl", "ωB97M-V": 1.45, "PBE0-D3(BJ)": 1.78, "r²SCAN-D4": 2.0, "B2GP-PLYP-D3(BJ)": 1.55, "CCSD(T)": 1.55}, {"member": "e⁻ + RuCl3 → RuCl2⁻ + Cl", "ωB97M-V": -0.45, "PBE0-D3(BJ)": -0.03, "r²SCAN-D4": 0.32, "B2GP-PLYP-D3(BJ)": -0.26, "CCSD(T)": -0.32}], "agreement": {"margin": 0.05, "all methods": {"on_each_member's_sign": {"agree": 2, "disagree": 1}, "on_each_pair's_order": {"agree": 3, "disagree": 0}}, "PBE0-D3(BJ) against ωB97M-V": {"on_each_member's_sign": {"agree": 2, "disagree": 0, "too_close_to_tell": 1}, "on_each_pair's_order": {"agree": 3, "disagree": 0}, "mean_difference": 0.307, "mean_absolute_difference_as_percent_of_the_mean_size": 21.7, "mean_absolute_difference_in_changes_between_members_as_percent_of_their_mean_size": 9.0}, "r²SCAN-D4 against ωB97M-V": {"on_each_member's_sign": {"agree": 2, "disagree": 1}, "on_each_pair's_order": {"agree": 3, "disagree": 0}, "mean_difference": 0.563, "mean_absolute_difference_as_percent_of_the_mean_size": 39.9, "mean_absolute_difference_in_changes_between_members_as_percent_of_their_mean_size": 14.3}, "B2GP-PLYP-D3(BJ) against ωB97M-V": {"on_each_member's_sign": {"agree": 3, "disagree": 0}, "on_each_pair's_order": {"agree": 3, "disagree": 0}, "mean_difference": 0.127, "mean_absolute_difference_as_percent_of_the_mean_size": 9.0, "mean_absolute_difference_in_changes_between_members_as_percent_of_their_mean_size": 3.6}, "CCSD(T) against ωB97M-V": {"on_each_member's_sign": {"agree": 3, "disagree": 0}, "on_each_pair's_order": {"agree": 3, "disagree": 0}, "mean_difference": 0.0733, "mean_absolute_difference_as_percent_of_the_mean_size": 5.7, "mean_absolute_difference_in_changes_between_members_as_percent_of_their_mean_size": 5.0}}}]}